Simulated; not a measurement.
{"formula": "Nb5Cr4Fe", "space_group": "P4/mmm", "property": "optical response and colour of a metal", "method": {"name": "r²SCAN", "program": "dft", "known_error": "In our tests on 21 metals, its reflectance near 633 nm missed the measured one by 4 percentage points in the median, but by 19 to 28 in copper, TiN and AuAl₂, and in an earlier test by 38 in VN."}, "notes": ["The spectrum is that of independent particles, without local fields or spin–orbit coupling. The free electrons' damping isn't calculated, but taken as 0.1 eV. The transitions between bands are smeared by 0.1 eV, and their lifetimes, which would smooth peaks and dips, are left out.", "A reflectance is a flat surface's at normal incidence, and the colour is that of its mirror reflection in daylight. They and ε are means over polarisations. The film is free-standing and has that mean ε, and the sunlight is AM1.5G. The sphere is far smaller than the wavelength, and a value for a range is a mean over photon energy.", "These are the figures of the magnetic order that is given, and can change much with that order. The plasma energy and colour can be far off if the moments are false.", "The lowest plasmon is taken as the first energy at which ε₁ rises through zero with an ε₂ under 2, or under 5 if that zero is sharp. The strongest peak of energy loss can lie far higher. Over 8 eV ε₁ often grazes zero, so the plasmon can be many eV wide, and another zero could have counted. Its energy hasn't been tested against measurement.", "The remaining notes are on the crystal's structure and ground state.", "r²SCAN puts the magnetic metals Cr, Fe and Co too low in energy beside many of their compounds, so one that has been made can seem unstable, most of all where that element is among its competing phases.", "r²SCAN can give a metal moments that are too large, or that the real one lacks, and can choose the wrong order."], "values": {"unscreened_plasma_energy_of_free_electrons_eV": 5.13, "least_unscreened_plasma_energy_over_polarisations_eV": 4.18, "polarisation_of_plasmon_and_onset": "across c", "lowest_plasmon_eV": 11.14, "interband_onset_eV": null, "reflectance_percent": {"450 nm": 59, "550 nm": 60, "633 nm": 58, "650 nm": 58}, "permittivity_at_633_nm": {"ε1": 9.5, "ε2": 33}, "interband_ε2": {"0.5 eV": 69, "0.75 eV": 33, "1 eV": 28, "1.25 eV": 28, "1.5 eV": 26, "2 eV": 33, "3 eV": 26, "5 eV": 17}, "colour_CIELAB": {"L*": 82, "a*": -1, "b*": 0, "C*": 1}, "sunlight_absorbed_by_an_opaque_piece_percent": 38, "daylight_through_a_10_nm_film_percent": 12, "width_of_hyperbolic_range_eV": 0.0, "absorption_of_a_small_sphere_in_water_um2_per_um3": {"400 to 700 nm": 8.4, "700 to 1350 nm": 4.4}, "mean_interband_ε2_from_800_to_2500_nm": 33}, "structure": {"cell": {"a": 3.094, "c": 15.48}, "sites": [["Nb", "1a", 0, 0, 0], ["Nb", "2g", 0, 0, 0.2022], ["Nb", "2g", 0, 0, 0.4013], ["Cr", "2h", 0.5, 0.5, 0.1003], ["Cr", "2h", 0.5, 0.5, 0.3014], ["Fe", "1d", 0.5, 0.5, 0.5]], "relaxed_in": "r²SCAN", "starting_structure": "a guess, made by putting other elements into a known structure and scaling its cell"}, "ground_state": {"method": "r²SCAN", "program": "dft", "energy_above_hull_meV_per_atom": 144, "magnetic_order": "ferrimagnetic"}, "notes_on_the_results": {"notes": ["The free electrons' plasma energy is 5.13 eV (5.5 across c and 4.2 along c). The plasmon is given for light polarised across c, where the crystal conducts best. That polarisation's ε₁ first rises through zero at 1.13 eV, but with an ε₂ of 29 that is too damped to count as a plasmon. The lowest zero that is sharp, or has little loss, is the plasmon at 11.14 eV.", "Up to 8 eV, the mean ε₂ of the transitions between bands has a local peak of 34 at 2.2 eV. For light polarised across c, the ε₂ of the transitions between bands is already over 1 at 0.3 eV, the lowest energy that is looked at, so no onset is given. A clear window, in which it stays under 1 just above the plasmon, is looked for only where the plasmon lies under 5 eV.", "The absorption of a small sphere of it in water has no strong, clear peak between 0.5 and 5 eV, but rises to 27 μm² per μm³ by 5 eV. The sphere's plasmon needs ε₁ near −3.5 and a small ε₂.", "From 2.51 eV to 2.85 eV, ε₁ is negative for one polarisation and positive for another, and that is the widest of several such stretches. But to count as hyperbolic it has to be larger in size than ε₂ in both, and no such range is 0.05 eV wide. Within that stretch it comes nearest at 2.74 eV, where ε is −0.73 + 28i across c and 0.80 + 28i along c."]}, "run_times": {"this_property": ["r²SCAN single point with independent-particle optics (10 atoms, 576 k-points, 288-point k-mesh for the optics, 168 bands, k·p interpolation between the k-points, spin-polarised): 4.3 min on 4 vCPUs (AMD EPYC)."]}}